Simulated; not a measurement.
{"material": "amorphous Sc₀.₈Ta₀.₂O₁.₇ on Ge", "family": "amorphous insulators on silicon, germanium and other cubic channels", "design": {"channel": "Ge", "host": "Sc", "guest": "Ta", "share": 0.2, "nitrogen": 0}, "what": "one periodic stack of amorphous Sc₀.₈Ta₀.₂O₁.₇ and Ge(001), with two interfaces", "formula": "Sc37Ta9Ge88O94", "method": "A stack is periodic, with two abrupt interfaces on Ge(001), and has no native oxide, interlayer, hydrogen or fixed charge. The insulator has just enough extra anions to take the electrons of the faces' cut bonds. The insulator was melted and quenched between the faces by the learned potential PET-MAD, with every mass set to 25 u, under restraints that keep the channel whole, its back bonds free of anions, the anions apart and the film unpolarised. Then r²SCAN relaxed it for up to about eight steps at one k-point, with the channel's inner planes held, and lined up the two sides by the potentials at their atoms. The insulator's edges are medians over 6 cells of the glass alone, which PET-MAD quenched and r²SCAN relaxed. They are from PBE0 with 1/ε∞ of exact exchange, in one snapshot of PET-MAD's zero-point and 300 K vibrations. The channel's edges are HSE06's at r²SCAN's lattice, with the valence edge raised as spin–orbit coupling raises r²SCAN's. The code is our DFT code, but for the channel's lattice and spin–orbit shift and the glass's ε∞, which are VASP's.", "check_against_measurements": {"summary": "This method failed its check, against internal photoemission from one group on 12 channels and photoemission from seven groups on silicon. Between channels, a change in the insulator's conduction edge over the channel's valence edge was 0.68 eV off (root mean square), where 0.5 was allowed and predicting no change gives 0.70. A change of insulator was 0.69 eV off for electrons, against 0.64, and 0.87 for holes, against 0.92. Without silica, both were about twice as far off as predicting no change. Against internal photoemission, the conduction edges of insulators other than silica lay 0.5 eV too low on silicon, on average, and 0.5 eV too high on germanium. Barriers for holes were 0.7 eV too high on average, and Al₂O₃'s and HfO₂'s on silicon 0.9 to 2.3 eV too high. Nine of the alloy channels weren't compared, SiGe among them. The channel's gap, which the barrier for electrons subtracts, is unchecked, as are the density, the permittivity and the bonds.", "properties": {}}, "caveats": ["The potential feels no long-range field, and it sets where the ions near the interface end up, and so the interface's dipole. Melting eight pairs again in r²SCAN moved their mean barriers by up to 0.7 eV, and the standard errors leave that out.", "A stack has a gap if r²SCAN gives it over 0.3 eV at its one k-point. The others are averaged in, and the mean is unsound if they are the majority.", "By our own rule, a cell is partly crystallised if its cations' strongest Bragg peak is over half a perfect crystal's. Glassy ones have 0.15 to 0.4 of it, and some lie between.", "The hybrid's gaps of these glasses can miss those of real films by about 2 eV either way. Silica's is 9.9 eV against a measured 8.9 (Afanas'ev and Stesmans, 2000)."], "this_stack": {"electron_barrier_ev": 2.601, "hole_barrier_ev": 2.562, "r2scan_gap_at_one_k_point_ev": 0.891}, "mean_of_all_stacks": {"electron_barrier_ev": 2.511, "hole_barrier_ev": 2.648, "percent_with_a_gap": 90.0}, "partly_crystallised": false, "strongest_bragg_peak_of_the_cations": 0.245, "mean_atom_of_the_channel_faces": {"bonds_to_insulator_anions": 2.0, "bonds_to_insulator_cations": 0.062, "bonds_along_the_face": 0.0, "share_with_under_four_bonds": 0.0}, "largest_force_left_ev_angstrom": 0.049, "quench_ps": 14.7, "structure_from_learned_potential": {"lattice_angstrom": [[11.361, 0.0, 0.0], [0.0, 11.361, 0.0], [0.0, 0.0, 30.802]], "sites_fractional": [["Ge", 0.0228, 0.9966, 0.4497], ["Ge", 0.2268, 0.2137, 0.4635], ["Ge", 0.0222, 0.5373, 0.461], ["Ge", 0.231, 0.7511, 0.459], ["Ge", 0.5374, 0.0358, 0.4724], ["Ge", 0.7583, 0.2439, 0.4712], ["Ge", 0.5372, 0.5189, 0.4648], ["Ge", 0.7552, 0.7341, 0.4593], ["Ge", 0.1253, 0.3727, 0.4209], ["Ge", 0.3875, 0.1248, 0.4198], ["Ge", 0.1402, 0.8749, 0.4037], ["Ge", 0.379, 0.6244, 0.4216], ["Ge", 0.6424, 0.3739, 0.4193], ["Ge", 0.8731, 0.1257, 0.4178], ["Ge", 0.6322, 0.8845, 0.4215], ["Ge", 0.8846, 0.6261, 0.41], ["Ge", 0.9985, 0.2533, 0.3716], ["Ge", 0.2664, 0.0102, 0.3671], ["Ge", 0.0025, 0.7535, 0.3651], ["Ge", 0.2527, 0.4988, 0.373], ["Ge", 0.5051, 0.2558, 0.3723], ["Ge", 0.7511, 0.0012, 0.3706], ["Ge", 0.5019, 0.755, 0.3737], ["Ge", 0.7527, 0.4994, 0.3688], ["Ge", 0.125, 0.125, 0.3227], ["Ge", 0.375, 0.375, 0.3227], ["Ge", 0.125, 0.625, 0.3227], ["Ge", 0.375, 0.875, 0.3227], ["Ge", 0.625, 0.125, 0.3227], ["Ge", 0.875, 0.375, 0.3227], ["Ge", 0.625, 0.625, 0.3227], ["Ge", 0.875, 0.875, 0.3227], ["Ge", 0.0, 0.0, 0.2766], ["Ge", 0.25, 0.25, 0.2766], ["Ge", 0.0, 0.5, 0.2766], ["Ge", 0.25, 0.75, 0.2766], ["Ge", 0.5, 0.0, 0.2766], ["Ge", 0.75, 0.25, 0.2766], ["Ge", 0.5, 0.5, 0.2766], ["Ge", 0.75, 0.75, 0.2766], ["Ge", 0.125, 0.375, 0.2305], ["Ge", 0.375, 0.125, 0.2305], ["Ge", 0.125, 0.875, 0.2305], ["Ge", 0.375, 0.625, 0.2305], ["Ge", 0.625, 0.375, 0.2305], ["Ge", 0.875, 0.125, 0.2305], ["Ge", 0.625, 0.875, 0.2305], ["Ge", 0.875, 0.625, 0.2305], ["Ge", 0.0, 0.25, 0.1844], ["Ge", 0.25, 0.0, 0.1844], ["Ge", 0.0, 0.75, 0.1844], ["Ge", 0.25, 0.5, 0.1844], ["Ge", 0.5, 0.25, 0.1844], ["Ge", 0.75, 0.0, 0.1844], ["Ge", 0.5, 0.75, 0.1844], ["Ge", 0.75, 0.5, 0.1844], ["Ge", 0.125, 0.125, 0.1383], ["Ge", 0.375, 0.375, 0.1383], ["Ge", 0.125, 0.625, 0.1383], ["Ge", 0.375, 0.875, 0.1383], ["Ge", 0.625, 0.125, 0.1383], ["Ge", 0.875, 0.375, 0.1383], ["Ge", 0.625, 0.625, 0.1383], ["Ge", 0.875, 0.875, 0.1383], ["Ge", 0.0036, 0.9937, 0.0903], ["Ge", 0.2576, 0.2465, 0.0887], ["Ge", 0.0038, 0.4966, 0.0908], ["Ge", 0.2546, 0.7468, 0.0911], ["Ge", 0.4957, 0.0005, 0.0909], ["Ge", 0.7535, 0.2467, 0.0913], ["Ge", 0.5004, 0.4951, 0.0905], ["Ge", 0.7532, 0.7506, 0.0928], ["Ge", 0.1388, 0.3809, 0.0431], ["Ge", 0.3802, 0.1193, 0.0377], ["Ge", 0.1282, 0.8637, 0.0435], ["Ge", 0.3752, 0.6198, 0.0441], ["Ge", 0.6349, 0.3753, 0.0448], ["Ge", 0.8734, 0.1155, 0.0447], ["Ge", 0.6205, 0.8691, 0.0487], ["Ge", 0.8795, 0.6275, 0.0473], ["Ge", 0.0198, 0.2342, 0.0048], ["Ge", 0.2294, 0.999, 0.9924], ["Ge", 0.0168, 0.7244, 0.9973], ["Ge", 0.2379, 0.5259, 0.9919], ["Ge", 0.5423, 0.228, 0.997], ["Ge", 0.7283, 0.0, 0.0001], ["Ge", 0.525, 0.7215, 0.0015], ["Ge", 0.7425, 0.5237, 0.0008], ["O", 0.3303, 0.3607, 0.7136], ["Sc", 0.9813, 0.7279, 0.5374], ["O", 0.9444, 0.8586, 0.8484], ["O", 0.465, 0.5676, 0.695], ["O", 0.3391, 0.4952, 0.5835], ["O", 0.8658, 0.9753, 0.7292], ["Sc", 0.3516, 0.8036, 0.5654], ["Sc", 0.8568, 0.9681, 0.7978], ["O", 0.9354, 0.6329, 0.7126], ["O", 0.6304, 0.6184, 0.9811], ["O", 0.2557, 0.9536, 0.5817], ["O", 0.1142, 0.6589, 0.4817], ["O", 0.85, 0.3049, 0.5099], ["O", 0.5579, 0.4181, 0.6225], ["O", 0.5409, 0.6946, 0.7971], ["O", 0.7627, 0.2308, 0.7559], ["Sc", 0.1425, 0.9545, 0.5327], ["O", 0.4673, 0.4219, 0.7869], ["O", 0.1085, 0.1062, 0.9905], ["Sc", 0.3788, 0.273, 0.8086], ["O", 0.522, 0.0312, 0.6204], ["Sc", 0.8695, 0.8755, 0.9095], ["Ta", 0.1702, 0.3805, 0.691], ["O", 0.6386, 0.1524, 0.4932], ["Sc", 0.3669, 0.5191, 0.7465], ["O", 0.7247, 0.9187, 0.9507], ["O", 0.9166, 0.0403, 0.9175], ["O", 0.9947, 0.236, 0.7864], ["O", 0.3269, 0.9157, 0.7032], ["O", 0.7809, 0.2886, 0.8932], ["O", 0.6506, 0.8409, 0.5923], ["O", 0.0372, 0.6285, 0.8074], ["O", 0.333, 0.693, 0.7487], ["O", 0.2516, 0.2024, 0.9236], ["O", 0.559, 0.5197, 0.8741], ["Sc", 0.3309, 0.0033, 0.6421], ["O", 0.2069, 0.8371, 0.836], ["Sc", 0.658, 0.7177, 0.5491], ["Ta", 0.5913, 0.894, 0.6446], ["O", 0.3279, 0.6019, 0.8372], ["O", 0.5711, 0.9948, 0.7055], ["Sc", 0.7313, 0.0757, 0.7126], ["O", 0.3688, 0.1117, 0.8484], ["Sc", 0.2687, 0.3325, 0.5711], ["O", 0.7516, 0.9163, 0.6671], ["Ta", 0.6163, 0.5525, 0.815], ["O", 0.675, 0.2213, 0.5941], ["O", 0.4518, 0.9229, 0.7816], ["O", 0.5845, 0.167, 0.873], ["Sc", 0.6069, 0.3231, 0.7557], ["O", 0.8044, 0.2083, 0.6718], ["O", 0.1286, 0.0904, 0.4814], ["O", 0.9102, 0.797, 0.7704], ["O", 0.9369, 0.5458, 0.5086], ["O", 0.079, 0.5038, 0.6622], ["Sc", 0.0813, 0.1114, 0.9214], ["O", 0.3745, 0.1405, 0.6789], ["O", 0.9113, 0.4382, 0.7705], ["Sc", 0.4155, 0.0545, 0.7344], ["Sc", 0.8593, 0.6141, 0.7736], ["Sc", 0.1119, 0.6558, 0.712], ["O", 0.007, 0.8165, 0.6762], ["O", 0.3039, 0.4977, 0.9426], ["O", 0.9737, 0.3909, 0.8546], ["Sc", 0.9116, 0.3871, 0.9146], ["O", 0.505, 0.2882, 0.9449], ["O", 0.682, 0.9739, 0.7816], ["Sc", 0.0672, 0.4307, 0.8015], ["Sc", 0.161, 0.5648, 0.6031], ["O", 0.4388, 0.8765, 0.864], ["Sc", 0.1195, 0.8387, 0.6243], ["Sc", 0.9334, 0.4165, 0.5534], ["Ta", 0.1217, 0.1393, 0.8011], ["O", 0.2774, 0.2622, 0.5125], ["O", 0.7822, 0.446, 0.6846], ["O", 0.5021, 0.1766, 0.7758], ["Sc", 0.3775, 0.735, 0.6864], ["O", 0.2398, 0.335, 0.638], ["Sc", 0.7539, 0.1053, 0.8926], ["O", 0.4886, 0.9994, 0.5241], ["Sc", 0.1541, 0.9583, 0.7211], ["Sc", 0.5494, 0.0238, 0.8265], ["Sc", 0.2848, 0.9598, 0.8764], ["Ta", 0.059, 0.7933, 0.8078], ["Sc", 0.4245, 0.296, 0.6583], ["O", 0.0457, 0.9927, 0.7832], ["O", 0.8091, 0.76, 0.5131], ["O", 0.0098, 0.8899, 0.4907], ["O", 0.8385, 0.4071, 0.608], ["Ta", 0.4027, 0.1874, 0.9057], ["O", 0.4789, 0.6751, 0.5552], ["O", 0.1705, 0.4984, 0.7416], ["O", 0.4133, 0.2378, 0.5911], ["O", 0.0543, 0.276, 0.7041], ["O", 0.8165, 0.4795, 0.9544], ["O", 0.2388, 0.0948, 0.759], ["Ta", 0.8565, 0.8086, 0.7025], ["O", 0.5573, 0.7724, 0.6894], ["O", 0.5131, 0.445, 0.5158], ["Sc", 0.5384, 0.1347, 0.5689], ["O", 0.4352, 0.0355, 0.9283], ["O", 0.2141, 0.6929, 0.66], ["Ta", 0.5088, 0.5108, 0.5728], ["O", 0.2695, 0.8457, 0.5024], ["O", 0.0245, 0.8734, 0.5717], ["O", 0.6338, 0.6412, 0.4804], ["O", 0.7297, 0.7257, 0.739], ["O", 0.59, 0.2899, 0.6895], ["O", 0.1059, 0.4134, 0.5667], ["O", 0.9533, 0.7808, 0.9507], ["O", 0.1553, 0.9874, 0.6574], ["O", 0.1996, 0.9655, 0.9359], ["Sc", 0.6459, 0.602, 0.6979], ["O", 0.1337, 0.8, 0.7511], ["O", 0.2044, 0.2991, 0.8074], ["Sc", 0.5478, 0.9002, 0.9159], ["O", 0.9837, 0.6202, 0.5915], ["O", 0.4182, 0.8325, 0.628], ["Sc", 0.8927, 0.5585, 0.6483], ["O", 0.4151, 0.3365, 0.869], ["O", 0.2036, 0.7175, 0.5751], ["O", 0.6639, 0.5084, 0.7552], ["O", 0.674, 0.3709, 0.8217], ["O", 0.7607, 0.611, 0.8288], ["O", 0.1348, 0.0828, 0.8587], ["Sc", 0.6129, 0.3424, 0.8823], ["Sc", 0.369, 0.7568, 0.8107], ["Sc", 0.5906, 0.8442, 0.7526], ["O", 0.1146, 0.6148, 0.9765], ["O", 0.8333, 0.1162, 0.8354], ["O", 0.6687, 0.5661, 0.5741], ["Sc", 0.3818, 0.5113, 0.8853], ["O", 0.474, 0.7827, 0.9537], ["O", 0.6776, 0.9491, 0.8713], ["Ta", 0.7126, 0.3208, 0.6399], ["Sc", 0.8845, 0.3182, 0.7209], ["Sc", 0.8405, 0.2881, 0.8205], ["O", 0.6524, 0.1264, 0.9765], ["O", 0.7791, 0.6889, 0.6588], ["O", 0.0029, 0.2684, 0.9482]]}, "structure_after_r2scan": {"lattice_angstrom": [[11.361, 0.0, 0.0], [0.0, 11.361, 0.0], [0.0, 0.0, 30.802]], "sites_fractional": [["Ge", 0.0168, 0.0036, 0.4473], ["Ge", 0.2226, 0.2133, 0.4633], ["Ge", 0.0139, 0.5322, 0.4583], ["Ge", 0.2199, 0.7488, 0.4588], ["Ge", 0.5296, 0.0387, 0.4696], ["Ge", 0.7487, 0.246, 0.4683], ["Ge", 0.5275, 0.5206, 0.4624], ["Ge", 0.7472, 0.7317, 0.4605], ["Ge", 0.1225, 0.3703, 0.4201], ["Ge", 0.3813, 0.1264, 0.4185], ["Ge", 0.1348, 0.8774, 0.404], ["Ge", 0.3721, 0.6265, 0.4211], ["Ge", 0.6361, 0.3779, 0.418], ["Ge", 0.8689, 0.1309, 0.4162], ["Ge", 0.6296, 0.8845, 0.422], ["Ge", 0.8772, 0.6271, 0.41], ["Ge", 0.9977, 0.2529, 0.37], ["Ge", 0.2641, 0.0084, 0.3663], ["Ge", 0.0002, 0.7522, 0.3651], ["Ge", 0.2503, 0.4981, 0.3721], ["Ge", 0.5025, 0.2554, 0.371], ["Ge", 0.7495, 0.0002, 0.37], ["Ge", 0.5004, 0.7545, 0.3733], ["Ge", 0.7503, 0.4991, 0.3675], ["Ge", 0.125, 0.125, 0.3227], ["Ge", 0.375, 0.375, 0.3227], ["Ge", 0.125, 0.625, 0.3227], ["Ge", 0.375, 0.875, 0.3227], ["Ge", 0.625, 0.125, 0.3227], ["Ge", 0.875, 0.375, 0.3227], ["Ge", 0.625, 0.625, 0.3227], ["Ge", 0.875, 0.875, 0.3227], ["Ge", 0.0, 0.0, 0.2766], ["Ge", 0.25, 0.25, 0.2766], ["Ge", 0.0, 0.5, 0.2766], ["Ge", 0.25, 0.75, 0.2766], ["Ge", 0.5, 0.0, 0.2766], ["Ge", 0.75, 0.25, 0.2766], ["Ge", 0.5, 0.5, 0.2766], ["Ge", 0.75, 0.75, 0.2766], ["Ge", 0.125, 0.375, 0.2305], ["Ge", 0.375, 0.125, 0.2305], ["Ge", 0.125, 0.875, 0.2305], ["Ge", 0.375, 0.625, 0.2305], ["Ge", 0.625, 0.375, 0.2305], ["Ge", 0.875, 0.125, 0.2305], ["Ge", 0.625, 0.875, 0.2305], ["Ge", 0.875, 0.625, 0.2305], ["Ge", 0.0, 0.25, 0.1844], ["Ge", 0.25, 0.0, 0.1844], ["Ge", 0.0, 0.75, 0.1844], ["Ge", 0.25, 0.5, 0.1844], ["Ge", 0.5, 0.25, 0.1844], ["Ge", 0.75, 0.0, 0.1844], ["Ge", 0.5, 0.75, 0.1844], ["Ge", 0.75, 0.5, 0.1844], ["Ge", 0.125, 0.125, 0.1383], ["Ge", 0.375, 0.375, 0.1383], ["Ge", 0.125, 0.625, 0.1383], ["Ge", 0.375, 0.875, 0.1383], ["Ge", 0.625, 0.125, 0.1383], ["Ge", 0.875, 0.375, 0.1383], ["Ge", 0.625, 0.625, 0.1383], ["Ge", 0.875, 0.875, 0.1383], ["Ge", 0.9996, 0.9975, 0.0908], ["Ge", 0.2545, 0.2477, 0.089], ["Ge", 0.002, 0.4977, 0.0921], ["Ge", 0.2526, 0.7483, 0.0922], ["Ge", 0.494, 0.0016, 0.0909], ["Ge", 0.7495, 0.2474, 0.0913], ["Ge", 0.4985, 0.4952, 0.0915], ["Ge", 0.7518, 0.752, 0.0936], ["Ge", 0.1325, 0.3813, 0.0437], ["Ge", 0.3724, 0.1176, 0.0374], ["Ge", 0.1242, 0.8659, 0.0458], ["Ge", 0.3706, 0.6182, 0.046], ["Ge", 0.6273, 0.3741, 0.0446], ["Ge", 0.8649, 0.1143, 0.044], ["Ge", 0.6192, 0.8696, 0.0489], ["Ge", 0.8749, 0.6255, 0.0488], ["Ge", 0.0109, 0.2357, 0.0071], ["Ge", 0.2158, 0.9997, 0.9927], ["Ge", 0.0123, 0.7277, 0.0016], ["Ge", 0.2301, 0.5276, 0.9939], ["Ge", 0.5289, 0.2289, 0.9975], ["Ge", 0.7174, 0.0015, 0.9979], ["Ge", 0.519, 0.7221, 0.0051], ["Ge", 0.7355, 0.524, 0.0028], ["O", 0.2914, 0.3512, 0.7195], ["Sc", 0.9732, 0.7051, 0.5394], ["O", 0.9167, 0.8571, 0.8496], ["O", 0.423, 0.5608, 0.6999], ["O", 0.3164, 0.4943, 0.5779], ["O", 0.8482, 0.9687, 0.7262], ["Sc", 0.3102, 0.7784, 0.5682], ["Sc", 0.8309, 0.9679, 0.7963], ["O", 0.8957, 0.6278, 0.7153], ["O", 0.6264, 0.6231, 0.9841], ["O", 0.2219, 0.9335, 0.5844], ["O", 0.1036, 0.6541, 0.4789], ["O", 0.8289, 0.3045, 0.5106], ["O", 0.5302, 0.4215, 0.6212], ["O", 0.5014, 0.6865, 0.7945], ["O", 0.7313, 0.2261, 0.7569], ["Sc", 0.1163, 0.9489, 0.5319], ["O", 0.4399, 0.418, 0.7881], ["O", 0.0966, 0.1066, 0.9929], ["Sc", 0.3477, 0.2698, 0.8081], ["O", 0.4758, 0.0199, 0.6207], ["Sc", 0.8668, 0.879, 0.9128], ["Ta", 0.1373, 0.3783, 0.6939], ["O", 0.6313, 0.1524, 0.4873], ["Sc", 0.3255, 0.5171, 0.7525], ["O", 0.7125, 0.9312, 0.9459], ["O", 0.9008, 0.0465, 0.9178], ["O", 0.9627, 0.2291, 0.7878], ["O", 0.2935, 0.9131, 0.7053], ["O", 0.7518, 0.2811, 0.8959], ["O", 0.6205, 0.8381, 0.5949], ["O", 0.0025, 0.6233, 0.8081], ["O", 0.2835, 0.6905, 0.7501], ["O", 0.2341, 0.198, 0.9252], ["O", 0.5233, 0.5169, 0.8745], ["Sc", 0.2916, 0.9958, 0.6436], ["O", 0.1718, 0.833, 0.8328], ["Sc", 0.6376, 0.7217, 0.5486], ["Ta", 0.5484, 0.8847, 0.6454], ["O", 0.2939, 0.5834, 0.8315], ["O", 0.5333, 0.9915, 0.7044], ["Sc", 0.7023, 0.0623, 0.7122], ["O", 0.3453, 0.1039, 0.8485], ["Sc", 0.2445, 0.3324, 0.5702], ["O", 0.7095, 0.9027, 0.6716], ["Ta", 0.5787, 0.5474, 0.815], ["O", 0.6331, 0.2121, 0.5958], ["O", 0.4274, 0.9239, 0.7853], ["O", 0.5576, 0.1694, 0.8727], ["Sc", 0.5788, 0.3219, 0.755], ["O", 0.7671, 0.2009, 0.6725], ["O", 0.123, 0.0924, 0.4809], ["O", 0.8689, 0.7937, 0.7729], ["O", 0.9307, 0.5367, 0.5062], ["O", 0.0368, 0.4993, 0.6654], ["Sc", 0.0648, 0.1147, 0.9235], ["O", 0.3318, 0.1385, 0.6794], ["O", 0.8773, 0.4301, 0.7719], ["Sc", 0.3827, 0.0527, 0.7342], ["Sc", 0.8195, 0.6053, 0.7745], ["Sc", 0.0723, 0.6497, 0.711], ["O", 0.957, 0.7896, 0.6681], ["O", 0.2895, 0.4967, 0.9437], ["O", 0.9425, 0.3846, 0.8556], ["Sc", 0.8857, 0.3769, 0.9158], ["O", 0.4851, 0.2823, 0.9453], ["O", 0.6588, 0.9765, 0.7761], ["Sc", 0.033, 0.4291, 0.8027], ["Sc", 0.1281, 0.5437, 0.607], ["O", 0.3862, 0.8407, 0.8692], ["Sc", 0.0815, 0.8301, 0.6241], ["Sc", 0.906, 0.4176, 0.5547], ["Ta", 0.0928, 0.1386, 0.8031], ["O", 0.2726, 0.2634, 0.5123], ["O", 0.7508, 0.4349, 0.6863], ["O", 0.4739, 0.1757, 0.7754], ["Sc", 0.339, 0.7262, 0.6892], ["O", 0.2169, 0.3691, 0.6395], ["Sc", 0.7216, 0.0963, 0.8949], ["O", 0.4723, 0.0092, 0.5208], ["Sc", 0.1214, 0.9596, 0.7236], ["Sc", 0.5327, 0.0401, 0.8215], ["Sc", 0.2539, 0.9524, 0.8756], ["Ta", 0.0225, 0.7881, 0.8068], ["Sc", 0.388, 0.2963, 0.6606], ["O", 0.0158, 0.9911, 0.7854], ["O", 0.7967, 0.751, 0.5147], ["O", 0.9902, 0.9007, 0.4882], ["O", 0.8028, 0.3973, 0.6086], ["Ta", 0.3836, 0.179, 0.9055], ["O", 0.4567, 0.6757, 0.5546], ["O", 0.1315, 0.4948, 0.7429], ["O", 0.3724, 0.2305, 0.596], ["O", 0.0253, 0.2673, 0.7038], ["O", 0.8057, 0.4818, 0.9554], ["O", 0.2103, 0.0938, 0.7616], ["Ta", 0.8213, 0.8002, 0.7036], ["O", 0.5173, 0.7659, 0.6923], ["O", 0.4964, 0.4453, 0.5126], ["Sc", 0.4971, 0.1281, 0.5711], ["O", 0.4151, 0.026, 0.927], ["O", 0.1791, 0.6866, 0.6598], ["Ta", 0.4876, 0.5107, 0.5695], ["O", 0.246, 0.8343, 0.5061], ["O", 0.9979, 0.8619, 0.569], ["O", 0.6186, 0.6444, 0.4793], ["O", 0.6934, 0.7209, 0.7398], ["O", 0.5525, 0.2918, 0.6896], ["O", 0.0772, 0.3987, 0.5688], ["O", 0.946, 0.7897, 0.9564], ["O", 0.1157, 0.9758, 0.66], ["O", 0.1785, 0.9631, 0.9373], ["Sc", 0.6062, 0.5976, 0.6992], ["O", 0.083, 0.7992, 0.7475], ["O", 0.1727, 0.2985, 0.8101], ["Sc", 0.5127, 0.8841, 0.9111], ["O", 0.9466, 0.5935, 0.5902], ["O", 0.384, 0.8169, 0.6297], ["Sc", 0.8533, 0.5509, 0.6493], ["O", 0.3871, 0.3298, 0.8691], ["O", 0.1557, 0.6953, 0.5741], ["O", 0.6363, 0.5046, 0.7561], ["O", 0.6451, 0.3693, 0.8231], ["O", 0.7207, 0.6098, 0.8296], ["O", 0.1087, 0.0818, 0.8603], ["Sc", 0.5864, 0.3421, 0.8838], ["Sc", 0.3327, 0.7494, 0.8115], ["Sc", 0.5577, 0.8411, 0.7528], ["O", 0.1111, 0.6219, 0.9798], ["O", 0.7944, 0.1091, 0.8362], ["O", 0.6473, 0.5669, 0.571], ["Sc", 0.3481, 0.5018, 0.8832], ["O", 0.4613, 0.7835, 0.9589], ["O", 0.6299, 0.9513, 0.8678], ["Ta", 0.6779, 0.315, 0.6397], ["Sc", 0.8522, 0.3104, 0.7205], ["Sc", 0.8081, 0.2823, 0.821], ["O", 0.6413, 0.1303, 0.9777], ["O", 0.7346, 0.6746, 0.6603], ["O", 0.9883, 0.2702, 0.9509]]}, "definitions": "The barrier for holes is the channel's valence edge less the insulator's, and that for electrons is the insulator's conduction edge less the channel's. By our own rule, the glass's valence edge passes over one filled level for every 20 anions, which in oxides usually puts it 0.2 to 0.7 eV under the highest, and with nitrogen can put it further. Its conduction edge passes over up to as many empty levels that are spread over fewer than ten atoms.", "run_times": ["r²SCAN and HSE06 on the channel's crystal in our DFT code (8 atoms): 44 s on 16 vCPUs (Intel Xeon).", "melt, quench and vibrations of the glass with PET-MAD, 6 runs (108 atoms): 968 to 3,310 s each on 4 vCPUs (AMD EPYC, Intel Xeon).", "r²SCAN relaxation of the glass in our DFT code, 6 runs (108 atoms): 245 to 1,300 s each on 16 vCPUs (AMD EPYC, Intel Xeon).", "levels of the glass in our DFT code, once with HSE06 and twice with dielectric-dependent PBE0, 6 runs (108 atoms): 256 to 630 s each on 16 vCPUs (AMD EPYC, Intel Xeon).", "melt and quench of the insulator on the channel with PET-MAD, 10 runs (228 atoms): 744 to 1,160 s each on 16 vCPUs (Intel Xeon).", "r²SCAN relaxation of the stack in our DFT code, 10 runs (228 atoms): 250 to 627 s each on 16 vCPUs (Intel Xeon)."]}